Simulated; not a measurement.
{"formula": "ZrTe3O8", "space_group": "Ia-3", "property": "the electronic and static permittivities, Born charges and optical vibrations at Γ", "method": {"name": "the dielectric response, starting from the crystal as relaxed in r²SCANh", "program": "our DFT code", "run_in": "r²SCANh", "as_run": ["Our DFT code calculated the response to a field and the vibrations at Γ by perturbation theory in r²SCANh, for the relaxed crystal. The force constants come from a coarser k-mesh than usual, and are corrected by the change that r²SCAN shows between the two."], "by_quantity": ["birefringence: r²SCANh, of the electrons alone, at long wavelengths; in size", "refractive index: r²SCANh, of the electrons alone, at long wavelengths"], "in_general": "Perturbation theory gives the electronic permittivity and, except in most magnets, the Born charges. Where it can't take the ground state's functional, another stands in. Harmonic vibrations give the ions' part. Against measurements, r²SCAN's electronic permittivity was typically 5% off (HSE06's 2%), at worst 31% high or 66% low, and the top frequency 3%. Across 120 crystals, r²SCAN's static permittivity was typically 4% off below 20, and 21% above. Our DFT code gives the electrons' response and force constants. A repeat uses VASP. Our own scripts take slopes where runs give only forces or Berry phases, impose symmetry and sum rules, find the modes, and apply Gonze and Lee's formulas."}, "notes": ["Our DFT code calculated the response to a field and the vibrations at Γ by perturbation theory in r²SCANh, for the relaxed crystal. The force constants come from a coarser k-mesh than usual, and are corrected by the change that r²SCAN shows between the two."], "caution": "Some of these results are doubtful; see the notes after them.", "structure": {"cell": {"a": 11.374}, "sites": [["Zr", "8a", 0, 0, 0], ["Te", "24d", 0.2019, 0, 0.25], ["O", "16c", 0.1659, 0.1659, 0.1659], ["O", "48e", 0.0635, 0.14, 0.5987]], "relaxed_in": "r²SCANh", "starting_structure": "a measured one from the Crystallography Open Database"}, "values": {"electronic_permittivity": 4.1, "static_permittivity": null, "refractive_index": 2.026, "birefringence": 0, "lowest_optical_vibration_at_Γ_in_cm⁻¹": -84, "highest_vibration_at_Γ_without_the_longitudinal_shift_in_cm⁻¹": 894, "highest_vibration_at_Γ_with_the_longitudinal_shift_in_cm⁻¹": 894}, "notes_on_the_results": {"notes": ["Electronic permittivity ε∞, with the ions held: 4.10. Well below the gap and above the vibrations, the mean gives a refractive index of 2.026.", "Born charges in e, as means over directions: Zr +6.04 (principal values +5.68, +5.68 and +6.75), Te +4.24 (principal values +2.72, +3.50 and +6.50), O1 −2.60 (principal values −3.42, −3.42 and −0.97), O2 −2.26 (principal values −4.00, −1.78 and −0.99).", "The static permittivity is too unsure to count as a result. A vibration at Γ is imaginary, at 84i cm⁻¹, so in r²SCANh the crystal would distort, unless zero-point motion or heat holds it. The ions' response holds only at a minimum. Moving the atoms along the vibration at 84i cm⁻¹ would lower the space group to Iba2 or R3, or further, depending on how its components are combined. From the electrons and the real vibrations alone, the static permittivity would be 16.6.", "Optical vibrations at Γ, without the longitudinal shift, run from 84i to 894 cm⁻¹, and number 141. Other imaginary ones lie at 79i cm⁻¹. The lowest one's kinetic energy is 83% Te and 13% O, and the highest one's 94% O. With the field that a long polar wave brings, the polar vibrations reach 837 cm⁻¹ at most, so the highest frequency is still the 894 of one that isn't polar."], "on_the_method": {"caveats": ["The static permittivity is too unsure to count as a result. A vibration at Γ is imaginary, at 84i cm⁻¹, so in r²SCANh the crystal would distort, unless zero-point motion or heat holds it.", "Other imaginary ones lie at 79i cm⁻¹."]}}, "run_times": {"this_calculation": ["Our DFT code, r²SCANh DFPT Γ-point phonons with their ground state (48 atoms, 2×2×2 k-mesh): 32 min on 32 vCPUs (AMD EPYC).", "Our DFT code, r²SCAN DFPT Γ-point phonons with their ground state, 2 runs (48 atoms): 43 s (2×2×2 k-mesh) and 1.7 min (3×3×3 k-mesh) on 16 vCPUs (AMD EPYC).", "Our DFT code, r²SCANh single point (48 atoms, 2×2×2 k-mesh): 33 s on 16 vCPUs (AMD EPYC).", "Our DFT code, r²SCANh DFPT permittivity and Born charges with their ground state (48 atoms, 2×2×2 k-mesh): 4.7 min on 32 vCPUs (AMD EPYC).", "Together these used 20 vCPU-hours."]}}